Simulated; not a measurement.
{"formula": "RhSCl", "space_group": "P3m1", "property": "band gap", "method": {"name": "HSE06, without phonons or spin–orbit coupling, but for the values that name the coupling", "program": "dft", "known_error": "In our tests on 13 compounds of Ru, Rh or Os without moments, to which it gave under 2.3 eV, HSE06's gap was always wider than the measured one, by 0.35 eV on average."}, "notes": ["HSE06's band edges were sought on its k-mesh, at points where the ground state's bands lie at or near their edges, and where its own levels pointed to a narrower gap. So a place that symmetry doesn't fix is usually taken from those bands, and is only rough.", "The change that spin–orbit coupling makes to the gap is from HSE06 made self-consistent with it.", "Coordinates of k are in the reciprocal axes of the conventional cell."], "caution": "The crystal's structure or ground state is in some doubt; see the notes after the results.", "values": {"band_gap_eV": 2.4, "gap_type": "indirect", "valence_top_at": "Γ", "conduction_bottom_at": "near k = (0.29, 0.29, 0)", "least_direct_gap_eV": 2.71, "least_direct_gap_at": "near k = (0.01, 0.22, 0.38)", "band_gap_with_spin_orbit_eV": 2.29, "valence_top_with_spin_orbit_at": "near k = (0, 0.17, 0.38)", "least_direct_gap_with_spin_orbit_eV": 2.55}, "structure": {"cell": {"a": 3.384, "c": 5.791}, "sites": [["Rh", "1a", 0, 0, 0], ["S", "1b", "1/3", "2/3", 0.2054], ["Cl", "1c", "2/3", "1/3", 0.729]], "relaxed_in": "r²SCAN+rVV10", "starting_structure": "a calculated one from the Alexandria database"}, "ground_state": {"method": "r²SCAN+rVV10", "program": "dft", "energy_above_hull_meV_per_atom": 11, "band_gap_eV": 1.48, "magnetic_order": "none"}, "notes_on_the_results": {"notes": ["The remaining notes are on the crystal's structure and ground state.", "The crystal lies 11 meV per atom above another structure of this formula, one from our own calculations in space group R-3m."]}, "run_times": {"this_property": ["HSE06 single point with band energies (3 atoms, 288 k-points, bands at 5 k-points): 15 s on 16 vCPUs (AMD EPYC).", "r²SCAN+SOC single point with band energies (3 atoms, 144 k-points, with a search for the band edges over many further k-points): 8 s on 4 vCPUs (Intel Xeon).", "HSE06+SOC single point with band energies (3 atoms, 288 k-points, bands at 4 k-points): 57 s on 16 vCPUs (AMD EPYC).", "r²SCAN single point, 2 runs (3 atoms): 5 s (196 k-points) and 8 s (847 k-points) on 4 vCPUs (Intel Xeon).", "r²SCAN single point with band energies, 3 runs (3 atoms, 196 k-points): from 5 s (bands at 46 k-points) to 6 s (bands at 133 k-points) on 4 vCPUs (Intel Xeon), summing to 16 s.", "Together these used 22 vCPU-minutes."]}}